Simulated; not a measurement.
{"formula": "ScHf3C2S2", "space_group": "P3m1", "property": "vacancy", "of": {"defect": "Sc vacancy", "charge": 0}, "method": {"name": "r²SCAN supercell, relaxed in a fixed cell", "program": "dft", "known_error": "In 25 pure metals the vacancy's energy was 0.3 eV from the measured one on average and up to 1.1 eV off; no alloy or metallic compound was checked, and of magnetic compounds only two oxides, whose O vacancies were 0.3 and 0.9 eV too high."}, "notes": ["It is in a supercell of 72 atoms that repeats every 10.2 Å.", "In the compound the chemical potential of Sc is at most its element's, and wherever it is lower, the vacancy costs less by as much.", "The values leave out spin–orbit coupling."], "structure": {"cell": {"a": 3.391, "c": 12.023}, "sites": [["Sc", "1a", 0, 0, 0], ["Hf", "1a", 0, 0, 0.298], ["Hf", "1b", "1/3", "2/3", 0.4975], ["Hf", "1b", "1/3", "2/3", 0.7991], ["C", "1c", "2/3", "1/3", 0.398], ["C", "1c", "2/3", "1/3", 0.8951], ["S", "1a", 0, 0, 0.6477], ["S", "1b", "1/3", "2/3", 0.1511]], "relaxed_in": "r²SCAN", "starting_structure": "a calculated one from the Open Quantum Materials Database"}, "values": {"formation_energy_with_its_atom_put_in_its_element_eV": 4.43, "the_same_with_no_atom_moved_eV": 5.08, "element_as": "hcp Sc (space group P6_3/mmc, ferromagnetic in r²SCAN, unlike the real metal; the moments lower that metal by about 40 meV per Sc atom)", "change_of_net_moment_muB": 0.0}, "ground_state": {"method": "r²SCAN", "program": "dft", "energy_above_hull_meV_per_atom": 42, "magnetic_order": "none"}, "notes_on_the_results": {"notes": ["Relaxing moves the nearest atoms: 3 C by 0.14 Å outwards; 3 S by 0.02 Å outwards.", "A learned potential (PET-OMat) gave DFT its first guess, and found no other low minimum by pushing the atoms around this vacancy."]}, "run_times": {"this_property": ["The learned potential PET-OMat, relaxations of a supercell with a vacancy (71 atoms, 1 defect position): 33 s on 16 vCPUs (AMD EPYC).", "r²SCAN relaxation in a fixed cell, 2 runs (18 k-points): 59 s (72 atoms, 4 steps) and 62 s (71 atoms, 6 steps) on 16 vCPUs (Intel Xeon).", "r²SCAN single point, 5 runs: from 25 s (71 atoms, 18 k-points) to 5.2 min (71 atoms, 144 k-points) on 16 vCPUs, summing to 8.1 min.", "r²SCAN single point (8 atoms, 162 k-points): 24 s on 4 vCPUs (Intel Xeon).", "Together these used 2.9 vCPU-hours.", "Its runs, timed or not, include those on the perfect crystal, but not any shared ones behind its element's energy."]}}